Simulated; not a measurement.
{"formula": "CeVCl6", "space_group": "C2/m", "property": "magnetic ground state among collinear orders", "method": {"name": "r²SCAN+U+rVV10 (U = 1 eV on V)", "program": "dft", "known_error": "On oxides and halides with a U in our tests, it told rightly whether a magnet has a net moment or is an antiferromagnet in 158 of 184, missed measured ordered moments by 0.3 μB on average, and gave an order to 10 of 11 that really have none."}, "notes": ["The moments are spins alone, and a site's is that within a sphere whose radius is about 0.4 of its atom's shortest bond.", "The polarisation is averaged over about 0.1 eV.", "r²SCAN leaves the 4f electron of trivalent Ce at the Fermi level, which can make an insulator a metal. A partly filled 4f shell has several states in r²SCAN, and a calculation can end in one that is up to 0.1 eV per atom above the lowest.", "The moment on Ce is the spin alone, without the orbital moment, which opposes the spin and is usually larger."], "caution": "Some of these results are doubtful; see the notes after them.", "structure": {"cell": {"a": 6.45, "b": 10.673, "c": 6.332, "beta": 106.05}, "sites": [["Ce", "2a", 0, 0, 0], ["V", "2d", 0, 0.5, 0.5], ["Cl", "4i", 0.2536, 0, 0.7197], ["Cl", "8j", 0.2101, 0.3399, 0.7318]], "relaxed_in": "r²SCAN+U+rVV10 (U = 1 eV on V)", "starting_structure": "a calculated one from the Alexandria database"}, "values": {"magnetic_order": "ferromagnetic", "kind_of_order_is_decided_in_this_method": false, "net_moment_μB_per_formula_unit": 3.0, "magnetisation_T": 0.17, "site_moments_μB": {"Ce": 0.9, "V": 1.83}, "spin_polarisation_at_fermi_level_percent": 100, "whole_band_gap_of_the_insulating_spin_eV": 3.62, "list_of_orders_from_another_structure_or_filling": [{"order": "spins opposed in half of the V–V pairs at 6.24 Å, all at 6.34 Å and none of the Ce–V pairs at 3.82 Å", "energy_meV_per_magnetic_atom": -21}, {"order": "spins opposed in half of the V–V pairs at 6.24 Å, all at 6.34 Å and all of the Ce–V pairs at 3.82 Å", "energy_meV_per_magnetic_atom": -21}, {"order": "spins opposed in none of the V–V pairs at 6.24 Å, all at 6.34 Å and half of the Ce–V pairs at 3.82 Å", "energy_meV_per_magnetic_atom": -15.7}, {"order": "spins opposed in all of the V–V pairs at 6.24 Å, none at 6.34 Å and all of the Ce–V pairs at 3.82 Å", "energy_meV_per_magnetic_atom": -13.3}, {"order": "parallel spins (0.7 μB on Ce)", "energy_meV_per_magnetic_atom": 0}]}, "ground_state": {"method": "r²SCAN+U+rVV10", "program": "dft", "energy_above_hull_meV_per_atom": 103}, "notes_on_the_results": {"notes": ["By their coarse meshes of k-points, the list's energies can be several meV off.", "The magnetic order is undecided, since the lowest states are too close to rank with confidence. One of them has opposed spins and no net moment, and the values are for another.", "This is the lowest state found from 15 collinear starts. The list's distances and energies, per Ce or V atom, are from rougher runs with fewer k-points, on the structure to which parallel spins first relaxed. With the two compared states relaxed and with the full k-points, the best other state lies 4.0 meV per Ce or V atom higher. The list leaves out further states, from +1.0 up.", "Parallel spins gain 36 meV per Ce or V atom in another structure, to which an opposed order led, and the comparison allows for that. Much of that gain may come from another filling of the f orbitals, and not from the atoms' moves.", "The list is from before parallel spins gained 36 meV per Ce or V atom, so its differences hold much of that gain, and aren't couplings of the spins.", "The electrons with a U may settle in several states, and this is the lowest that a search found in this cell. A run that starts from free atoms' orbitals, with high parallel spins, ends instead in another metallic state. That lies 8 meV per atom above the lowest state that a search of the orbitals finds, with both on a starting guess that a learned potential had relaxed and DFT hadn't.", "It is a half-metal, with its gap in the minority spin.", "The crystal comes out as a metal with its U, which suits insulators: a U favours moments, and an order of charges or orbitals that would open a gap can be missed."]}}